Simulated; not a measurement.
{"formula": "CaFeSn3", "space_group": "I4mm", "property": "Mössbauer parameters", "of": {"nucleus": "119Sn"}, "method": {"name": "r²SCAN", "program": "dft", "known_error": "In our tests its isomer shifts missed 27 measured ones by 0.12 mm/s on average, and its splittings were typically a quarter off, and too large for tin(II)."}, "notes": ["The parameters are for atoms at rest. Velocities are for the γ ray of 23.87 keV. The splitting has the sign of eQVzz, for the excited level's tabulated quadrupole moment Q of −132 mb (Stone, IAEA, INDC(NDS)-0833, 2021). A site's number counts its element's sites in the structure's order.", "The hyperfine field rests on the calculated magnetic order, leaves out its orbital and dipolar parts, and isn't given as a value. At Sb in Pd₂MnSb it was 15% too large (Phys. Rev. C 13, OSTI 7362589).", "The isomer shift is against CaSnO₃ or SnO₂, from the density at the nucleus by a straight line that is fitted to the measured shifts of 27 sites. How well it ranks similar crystals hasn't been tested.", "Spin–orbit coupling is left out, which can move the gradients at and beside Sn. In our tests it moved some heavy elements' by next to nothing, and Bi's in Bi₂Se₃ by over half.", "The gradients are those of the magnetic state, whose order, uneven filling of the orbitals or slight distortion can give a site a gradient or an asymmetry that the structure's symmetry forbids.", "Where the asymmetry is near 1, the signs and Vzz's axis say little.", "The remaining notes are on the crystal's structure and ground state.", "r²SCAN puts the magnetic metals Cr, Fe and Co too low in energy beside many of their compounds, so one that has been made can seem unstable, most of all where that element is among its competing phases. r²SCAN puts grey tin, the reference for Sn, about 0.1 eV per atom too far below white tin, the metal (against the real difference in Mehl et al., arXiv:2010.07168). So a metal's formation energy can be about 0.1 eV too high for each Sn atom, as our fit to measured intermetallics also finds, with a wide scatter. That changes its energy above the hull only where elemental Sn is a competing phase.", "r²SCAN can give a metal moments that are too large, or that the real one lacks, and can choose the wrong order."], "values": {"sites": {"Sn1": {"isomer_shift_mm_per_s": 2.22, "quadrupole_splitting_mm_per_s": 0.84, "Vzz_1e21_V_per_m2": -10.1, "asymmetry": 0, "Vzz_axis": "along c (towards a neighbouring Fe)", "contact_hyperfine_field_T": null}, "Sn2": {"isomer_shift_mm_per_s": 2.23, "quadrupole_splitting_mm_per_s": 2.29, "Vzz_1e21_V_per_m2": -24.4, "asymmetry": 0.93, "Vzz_axis": "at right angles to c", "contact_hyperfine_field_T": null}}, "mean_isomer_shift_mm_per_s": 2.22}, "structure": {"cell": {"a": 4.782, "c": 10.851}, "sites": [["Ca", "2a", 0, 0, 0], ["Fe", "2a", 0, 0, 0.3224], ["Sn", "2a", 0, 0, 0.551], ["Sn", "4b", 0, 0.5, 0.2417]], "relaxed_in": "r²SCAN", "starting_structure": "a guess, made by putting other elements into a known structure and scaling its cell"}, "ground_state": {"method": "r²SCAN", "program": "dft", "energy_above_hull_meV_per_atom": 213, "magnetic_order": "ferromagnetic"}, "notes_on_the_results": {"notes": ["At Sn1 the calculation gives a contact hyperfine field of −15.1 T, counted as positive along the crystal's net spin moment.", "At Sn2 the calculation gives a contact hyperfine field of −16.5 T, counted as positive along the crystal's net spin moment.", "By Löwdin's projections, Sn1's valence shell holds 1.53 s and 2.89 p electrons, of which the p orbital along the axis of Vzz holds 0.96 electrons, and the two across it 0.97 each on average; Sn2's valence shell holds 1.53 s and 2.76 p electrons, of which the p orbital along the axis of Vzz holds 1.04 electrons, and the two across it 0.86 each on average. These counts move charge from anions to cations, so they compare only between sites with like neighbours, and to about 0.03 electron. In our tests an imbalance of under 0.2 electron followed the gradient poorly. In a few test crystals an s electron was worth about +3.6 mm/s of shift, and a p electron −0.4."]}, "run_times": {"this_property": ["r²SCAN single point with electric field gradients (5 atoms, 3,200 k-points, spin-polarised): 43 s on 16 vCPUs (AMD EPYC).", "r²SCAN single point with electric field gradients (5 atoms, 1,600 k-points, spin-polarised): 2.0 min on 4 vCPUs (AMD EPYC).", "r²SCAN single point (5 atoms, 864 k-points, spin-polarised): 85 s on 4 vCPUs (AMD EPYC).", "Together these used 25 vCPU-minutes."]}}